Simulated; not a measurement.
{"material": "amorphous SiO₂/largely crystalline HfO₂ with an oxide layer of 50% Pr and 50% W", "family": "dipole layers between amorphous silica and largely crystalline hafnia", "design": {"dopant": "Pr", "codopant": "W", "share": 50}, "added_cations_1e14_per_cm2": {"Pr": 3.63, "W": 3.63}, "method": "Learned potentials made this structure. NEP89 quenched the two films, and PET-MAD relaxed them, and then, with every mass set to 25 u, melted the middle of the stack at 5000 K, held it at 3200 K for 4.5 ps, cooled it to 1400 K in 9 ps and then to 100 K, and relaxed it. r²SCAN in our DFT code at 500 eV (PAW, Γ point, dipole correction) then relaxed it for up to 12 steps, towards 0.12 eV/Å. Atoms tagged 0 stayed where the potentials put them, and those tagged 2 moved as one body. The undoped stacks' and crystalline oxides' values were calculated beforehand in our DFT code, with the same PAW files. A threshold shift is the vacuum step of a blank, which is the same stack with a layer of HfO₂, less this stack's. The learned potential is poor for open 4f shells, so it melted La in place of Pr, and only the DFT relaxation tells the two apart. There Pr is trivalent, with its 4f electrons held in the core, so their levels are left out of the gap.", "check_against_measurements": "This method missed its check: for six elements, differences between mean shifts were 0.32 V off, where 0.25 was allowed and predicting no change gives 0.44. That supports a large change's direction, and not its size. The other quantities are unchecked. No measured shift was compared for Pr. No measured shift was compared for W.", "limits": "There is no silicon channel, gate metal or fixed charge, and the layer was put at the interface by hand. The potentials have no explicit long-range electrostatics. PET-MAD's energies favour large dipoles more than r²SCAN's do, so it probably exaggerates differences between layers. The slab's free faces can set its gap. The melt's height is fixed by an assumed volume for each oxide, which the added thickness mostly repeats.", "note": "This is one small glass. Its step scatters from glass to glass by 0.6 to 1.2 V, depending on the layer, so only the mean of many is a prediction. A state's shares are as our DFT code divides it among the atoms, and another division would give other shares.", "caution": "Some of these results are doubtful; see the notes after them.", "zero_of_the_shifts": "The blank only adds HfO₂ to HfO₂, which should shift nothing, yet its vacuum step lies 0.26 ± 0.05 V from that of the stack with no layer, for an unknown cause. So the zero of these shifts is unsure by about that much, and those from the blank were mostly more negative than the measured ones.", "threshold_shift_of_all_cells_V": {"mean": -0.408, "standard_error": 0.081, "cells": 127, "mean_from_the_stack_with_no_layer": -0.145}, "r2SCAN": {"vacuum_step_hafnia_less_silica_eV": -0.165, "slab_gap_eV": 3.041, "highest_filled_state_shares": {"O": 0.96, "Si": 0.0, "Hf": 0.04, "W": 0.0, "Pr": 0.0}, "lowest_empty_state_shares": {"O": 0.39, "Si": 0.0, "Hf": 0.04, "W": 0.56, "Pr": 0.01}, "threshold_shift_V": -1.23, "largest_force_left_eV_per_angstrom": 0.944, "dopants": {"Pr": {"effective_coordination_number": 5.28, "oxygen_bond_angstrom": 2.4, "share_of_its_oxygens_on_Si": 0.17, "share_of_its_oxygens_on_Hf": 0.56}, "W": {"effective_coordination_number": 4.75, "oxygen_bond_angstrom": 1.851, "share_of_its_oxygens_on_Si": 0.06, "share_of_its_oxygens_on_Hf": 0.61}}, "Si_O_Si_bridges": 46, "oxygens_on_one_Si": 4, "O_O_bonds": 0}, "structure_from_the_learned_potentials": {"cell_angstrom": [10.5, 10.5, 30.0], "elements": "O O Si O Si O O O O O Si Si O O O O O O O Si O O Si O O O O O Si O O O O Si O Si O Si O O Si O O O Si O O O Si O Si Si Si Si Si O O O O O O O O O Si Si Si Si O Si O Si O O O Hf O O O O O O O Hf Hf O O O O O Hf Hf O O O O O O Hf Hf O O Hf O Hf O O Hf Hf O Hf Hf O O Hf O Hf O O Hf O O O O O O Hf O Hf O O Hf O O O Hf O Hf Hf O O Hf Hf O O O W Pr O O Pr O W O Pr O O O O O O O W O O O Pr O W O", "tags": "11101100100001111100010011001010101110101001101101000000001100000111111121221212111222211121221111211111122112211222122221212222112211121122211211111111111111111111111111", "positions_angstrom": [[2.361, 3.322, 11.612], [10.224, 4.666, 9.447], [1.956, 0.606, 9.45], [2.556, 7.418, 8.64], [10.224, 1.458, 11.373], [7.31, 1.62, 12.782], [2.048, 0.667, 7.813], [3.734, 3.728, 5.879], [1.602, 9.557, 9.772], [0.396, 8.59, 7.595], [4.088, 7.032, 8.29], [5.14, 9.681, 6.761], [4.251, 5.845, 7.202], [10.244, 10.426, 11.935], [5.494, 10.439, 12.218], [7.952, 4.113, 12.398], [0.216, 7.32, 9.859], [0.808, 5.482, 11.634], [7.866, 5.01, 7.49], [4.957, 4.532, 6.564], [5.914, 10.472, 7.962], [8.307, 10.458, 9.102], [1.022, 4.642, 8.453], [4.654, 8.32, 7.5], [6.462, 1.424, 10.254], [6.495, 8.96, 10.235], [7.579, 8.41, 7.791], [7.849, 2.363, 8.23], [8.448, 2.783, 13.156], [9.134, 9.117, 5.719], [2.691, 1.179, 13.004], [1.551, 3.405, 7.541], [7.11, 4.278, 9.871], [1.189, 8.236, 8.943], [6.726, 8.382, 13.069], [10.207, 5.938, 10.511], [4.603, 7.953, 11.753], [7.139, 3.821, 8.31], [3.486, 5.654, 11.713], [9.204, 5.132, 5.347], [2.21, 4.828, 11.129], [6.347, 9.361, 5.685], [3.873, 10.435, 6.088], [2.255, 4.917, 9.495], [5.945, 8.918, 11.785], [7.524, 7.031, 5.604], [6.109, 5.803, 11.772], [0.8, 1.527, 10.167], [2.306, 0.413, 6.229], [3.251, 1.126, 10.295], [7.704, 5.474, 5.942], [7.001, 9.549, 8.785], [0.225, 5.644, 5.735], [2.143, 3.384, 5.999], [7.676, 8.526, 6.166], [5.615, 3.677, 7.781], [6.231, 4.824, 5.535], [2.024, 1.841, 5.496], [4.922, 6.532, 9.559], [8.92, 2.003, 10.608], [0.423, 7.21, 5.279], [0.58, 5.734, 7.329], [1.295, 9.807, 5.564], [1.266, 4.502, 5.17], [0.193, 8.676, 6.004], [4.753, 6.464, 11.142], [7.475, 5.076, 11.213], [7.906, 1.446, 9.528], [8.683, 6.134, 10.998], [6.02, 1.422, 11.794], [4.802, 2.452, 11.963], [3.24, 1.957, 11.739], [9.271, 6.837, 22.995], [2.673, 5.553, 19.011], [7.521, 9.59, 24.768], [5.774, 8.301, 24.389], [4.121, 0.275, 21.245], [2.276, 4.317, 22.805], [1.99, 3.692, 15.987], [4.025, 1.907, 24.827], [7.237, 8.29, 20.76], [7.605, 2.935, 20.65], [3.76, 3.104, 20.638], [9.277, 3.058, 24.393], [0.523, 0.473, 23.294], [5.779, 4.309, 22.808], [0.527, 1.907, 24.822], [3.447, 6.072, 16.348], [0.105, 8.095, 16.784], [5.546, 2.108, 19.426], [9.272, 8.302, 24.387], [9.037, 9.398, 20.627], [4.018, 9.591, 24.763], [7.522, 7.149, 24.815], [4.048, 3.576, 17.568], [3.119, 9.616, 16.039], [4.212, 5.616, 21.242], [7.324, 5.51, 21.223], [7.523, 5.718, 23.289], [6.664, 2.909, 15.879], [7.621, 0.323, 21.204], [0.671, 5.603, 17.423], [5.886, 9.885, 20.691], [9.178, 0.234, 19.13], [0.382, 1.532, 19.276], [4.02, 7.151, 24.815], [4.023, 4.346, 24.761], [2.091, 4.395, 20.61], [7.56, 1.585, 18.723], [0.519, 9.592, 24.759], [4.021, 5.72, 23.289], [1.42, 9.586, 16.971], [0.499, 2.978, 20.813], [7.527, 1.905, 24.83], [4.024, 0.473, 23.301], [0.525, 4.348, 24.756], [7.01, 5.458, 17.768], [5.777, 9.56, 22.81], [2.274, 6.84, 22.991], [5.777, 3.055, 24.395], [2.276, 1.587, 23.007], [5.722, 8.32, 15.71], [5.773, 6.834, 22.998], [7.301, 1.146, 16.712], [2.27, 9.563, 22.805], [9.275, 4.312, 22.805], [2.276, 3.059, 24.391], [5.776, 1.584, 23.013], [5.777, 3.73, 20.823], [0.936, 0.908, 17.399], [9.274, 1.588, 23.009], [7.525, 0.47, 23.302], [0.442, 5.499, 21.124], [0.515, 10.353, 20.952], [6.324, 10.245, 18.813], [2.272, 8.303, 24.384], [4.02, 0.912, 17.675], [5.788, 6.748, 20.429], [0.522, 5.722, 23.283], [7.528, 4.346, 24.763], [9.267, 9.563, 22.808], [9.261, 4.137, 20.544], [2.518, 9.74, 20.59], [0.524, 7.152, 24.811], [0.949, 10.317, 14.839], [8.272, 2.985, 14.718], [3.73, 2.229, 18.842], [2.882, 1.542, 15.284], [8.842, 5.427, 18.9], [7.142, 3.425, 17.745], [6.561, 10.246, 14.826], [8.408, 6.74, 16.816], [2.516, 4.864, 17.271], [0.166, 7.968, 13.434], [4.636, 8.853, 17.736], [2.418, 1.031, 19.675], [4.443, 8.413, 20.297], [5.762, 4.96, 19.307], [9.779, 7.908, 19.333], [8.782, 9.807, 14.445], [9.37, 2.771, 18.891], [6.288, 5.03, 15.863], [10.33, 9.629, 13.64], [1.948, 3.208, 18.729], [2.263, 9.007, 18.72], [5.224, 1.833, 15.015], [5.351, 6.634, 14.535], [6.108, 7.159, 18.444], [9.853, 6.812, 17.87], [9.989, 2.339, 12.753]]}, "structure_after_r2SCAN": {"cell_angstrom": [10.5, 10.5, 30.0], "elements": "O O Si O Si O O O O O Si Si O O O O O O O Si O O Si O O O O O Si O O O O Si O Si O Si O O Si O O O Si O O O Si O Si Si Si Si Si O O O O O O O O O Si Si Si Si O Si O Si O O O Hf O O O O O O O Hf Hf O O O O O Hf Hf O O O O O O Hf Hf O O Hf O Hf O O Hf Hf O Hf Hf O O Hf O Hf O O Hf O O O O O O Hf O Hf O O Hf O O O Hf O Hf Hf O O Hf Hf O O O W Pr O O Pr O W O Pr O O O O O O O W O O O Pr O W O", "tags": "11101100100001111100010011001010101110101001101101000000001100000111111121221212111222211121221111211111122112211222122221212222112211121122211211111111111111111111111111", "positions_angstrom": [[2.511, 3.285, 11.646], [10.22, 4.653, 9.429], [1.991, 0.63, 9.431], [2.556, 7.418, 8.64], [10.416, 1.678, 11.242], [7.6, 1.609, 12.672], [2.048, 0.667, 7.813], [3.734, 3.728, 5.879], [1.581, 9.59, 9.74], [0.396, 8.59, 7.595], [4.088, 7.032, 8.29], [5.14, 9.681, 6.761], [4.251, 5.845, 7.202], [10.718, 10.752, 11.925], [5.75, 10.377, 12.324], [7.901, 4.152, 12.447], [0.245, 7.293, 9.859], [0.827, 5.397, 11.621], [7.866, 5.01, 7.49], [4.957, 4.532, 6.564], [5.914, 10.472, 7.962], [8.307, 10.455, 9.081], [1.022, 4.642, 8.453], [4.654, 8.32, 7.5], [6.507, 1.438, 10.298], [6.521, 8.941, 10.214], [7.579, 8.41, 7.791], [7.849, 2.363, 8.23], [8.648, 2.852, 13.073], [9.134, 9.117, 5.719], [2.691, 0.986, 12.945], [1.551, 3.405, 7.541], [7.108, 4.283, 9.873], [1.189, 8.236, 8.943], [7.161, 8.325, 12.908], [10.24, 5.909, 10.512], [4.764, 7.971, 11.879], [7.139, 3.821, 8.31], [3.478, 5.7, 11.688], [9.204, 5.132, 5.347], [2.26, 4.787, 11.141], [6.347, 9.361, 5.685], [3.873, 10.435, 6.088], [2.258, 4.871, 9.501], [6.14, 8.873, 11.813], [7.524, 7.031, 5.604], [6.13, 5.803, 11.785], [0.918, 1.744, 9.962], [2.306, 0.413, 6.229], [3.306, 1.067, 10.303], [7.704, 5.474, 5.942], [7.001, 9.549, 8.785], [0.225, 5.644, 5.735], [2.143, 3.384, 5.999], [7.676, 8.526, 6.166], [5.615, 3.677, 7.781], [6.231, 4.824, 5.535], [2.024, 1.841, 5.496], [4.896, 6.598, 9.604], [9.024, 1.999, 10.508], [0.423, 7.21, 5.279], [0.58, 5.734, 7.329], [1.295, 9.807, 5.564], [1.266, 4.502, 5.17], [0.193, 8.676, 6.004], [4.766, 6.507, 11.203], [7.484, 5.082, 11.212], [7.933, 1.442, 9.526], [8.716, 6.108, 11.002], [6.186, 1.372, 11.881], [4.869, 2.283, 12.132], [3.308, 1.864, 11.754], [10.624, 6.578, 22.937], [4.064, 5.295, 18.915], [8.875, 9.331, 24.711], [7.127, 8.042, 24.331], [5.47, 0.053, 21.176], [3.629, 4.058, 22.748], [3.251, 3.389, 15.961], [5.378, 1.648, 24.77], [8.587, 8.041, 20.697], [8.958, 2.678, 20.54], [5.106, 2.88, 20.579], [10.631, 2.799, 24.336], [1.876, 0.214, 23.237], [7.132, 4.05, 22.751], [1.88, 1.648, 24.764], [4.584, 5.837, 16.21], [1.559, 7.674, 16.679], [6.878, 1.899, 19.344], [10.625, 8.043, 24.33], [10.37, 9.186, 20.557], [5.372, 9.332, 24.705], [8.876, 6.89, 24.758], [5.431, 3.29, 17.423], [4.339, 9.411, 15.95], [5.546, 5.384, 21.178], [8.66, 5.24, 21.153], [8.876, 5.459, 23.231], [7.262, 2.737, 16.114], [8.974, 0.072, 21.164], [1.944, 5.246, 17.4], [7.24, 9.649, 20.66], [10.488, 0.024, 19.04], [1.688, 1.29, 19.199], [5.374, 6.892, 24.757], [5.376, 4.087, 24.703], [3.457, 4.182, 20.564], [8.86, 1.4, 18.602], [1.872, 9.333, 24.702], [5.375, 5.461, 23.231], [2.706, 9.294, 16.92], [1.848, 2.769, 20.704], [8.88, 1.646, 24.772], [5.377, 0.214, 23.243], [1.878, 4.089, 24.699], [8.286, 5.265, 17.667], [7.13, 9.301, 22.753], [3.627, 6.58, 22.933], [7.131, 2.796, 24.338], [3.629, 1.328, 22.949], [6.973, 8.27, 15.686], [7.126, 6.574, 22.941], [8.203, 0.978, 16.655], [3.624, 9.304, 22.747], [10.629, 4.053, 22.748], [3.629, 2.8, 24.333], [7.13, 1.325, 22.956], [7.143, 3.508, 20.755], [2.308, 0.667, 17.36], [10.627, 1.329, 22.952], [8.878, 0.211, 23.244], [1.813, 5.284, 21.047], [1.838, 10.096, 20.888], [7.703, 10.036, 18.801], [3.625, 8.044, 24.327], [5.333, 0.657, 17.693], [7.124, 6.527, 20.351], [1.876, 5.463, 23.226], [8.881, 4.087, 24.706], [10.62, 9.304, 22.751], [10.593, 3.894, 20.458], [3.859, 9.521, 20.532], [1.877, 6.893, 24.753], [1.941, 10.158, 14.984], [8.662, 2.861, 14.634], [5.038, 1.996, 18.816], [3.77, 1.24, 15.224], [10.178, 5.2, 18.842], [8.459, 3.239, 17.643], [7.644, 10.192, 14.694], [9.695, 6.557, 16.764], [3.729, 4.617, 17.218], [1.441, 8.338, 12.914], [5.998, 8.753, 17.723], [3.717, 0.838, 19.664], [5.791, 8.193, 20.24], [7.099, 4.737, 19.244], [11.11, 7.721, 19.206], [9.882, 9.648, 14.198], [10.719, 2.558, 18.776], [7.309, 4.906, 15.925], [11.474, 9.871, 13.475], [3.316, 2.99, 18.629], [3.625, 8.803, 18.668], [6.059, 1.54, 14.986], [6.355, 6.521, 14.595], [7.399, 6.946, 18.38], [11.144, 6.56, 17.808], [10.181, 2.715, 12.494]]}, "notes_on_the_results": {"known_limit": "Where our DFT code holds a lanthanide's 4f shell in the core, it uses pslibrary's PAW files with an added f projector. That projector was set by agreement with VASP, so a repeat in VASP isn't wholly independent. "}, "run_times": ["melt and quench of 2 cells with the learned potential PET-MAD, 64 runs (170 atoms): 2,576 to 5,684 s each on 4 vCPUs (AMD EPYC, Intel Xeon).", "r²SCAN relaxation in our DFT code, 128 runs (170 atoms): 158 to 1,750 s each on 16 vCPUs (AMD EPYC, Intel Xeon).", "HSE06 single point in our DFT code, 4 runs (170 atoms): 580 to 999 s each on 16 vCPUs (AMD EPYC, Intel Xeon)."]}